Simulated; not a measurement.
{"material": "amorphous SiO₂/largely crystalline HfO₂ with an oxide layer of 50% Li and 50% Sn, at 3.6×10¹⁴ cations/cm²", "family": "thinner and thicker dipole layers between amorphous silica and largely crystalline hafnia", "design": {"dopant": "Sn", "codopant": "Li", "share": 50, "cations": 4}, "added_cations_1e14_per_cm2": {"Li": 1.81, "Sn": 1.81}, "method": "Learned potentials made this structure. NEP89 quenched the two films, and PET-MAD relaxed them, and then, with every mass set to 25 u, melted the middle of the stack at 5000 K, held it at 3200 K for 4.5 ps, cooled it to 1400 K in 9 ps and then to 100 K, and relaxed it. r²SCAN at 500 eV (PAW, Γ point, dipole correction) then relaxed it for up to 12 steps, towards 0.12 eV/Å. Atoms tagged 0 stayed where the potentials put them, and those tagged 2 moved as one body. The undoped stacks' and crystalline oxides' values were calculated beforehand in the DFT code, with the same PAW files. A threshold shift is the vacuum step of a blank, which is the same stack with a layer of HfO₂, less this stack's. The blank's layer has as many cations as this one. What HSE06 adds to the blank is taken from a blank with eight. No cell was tested for whether bonds still join the silica to the hafnia.", "check_against_measurements": "At this dose the method failed its check. With La, Al and Y, mean shifts from the blank were 0.165 V off, where predicting no shift gives 0.166, though the three came out in the measured order. From the stack with no layer, which wasn't the check's zero, they were 0.05 V off. The measured values were interpolated or scaled from other doses, and the other elements and quantities are unchecked at this one. No measured shift was compared for Li. No measured shift was compared for Sn.", "limits": "There is no silicon channel, gate metal or fixed charge, and the layer was put at the interface by hand. The potentials have no explicit long-range electrostatics. PET-MAD's energies favour large dipoles more than r²SCAN's do, so it probably exaggerates differences between layers. The slab's free faces can set its gap. The melt's height is fixed by an assumed volume for each oxide, which the added thickness mostly repeats.", "note": "This is one small glass. Its step scatters from glass to glass by 0.6 to 1.2 V, depending on the layer, so only the mean of many is a prediction. A state's shares are as the DFT code divides it among the atoms, and another division would give other shares.", "zero_of_the_shifts": "The blank only adds HfO₂ to HfO₂, which should shift nothing, yet its vacuum step lies 0.21 ± 0.05 V from that of the stack with no layer, for an unknown cause. So the zero of these shifts is unsure by about that much, and those from the blank were mostly more negative than the measured ones.", "threshold_shift_of_all_cells_V": {"mean": -0.306, "standard_error": 0.077, "cells": 124, "mean_from_the_stack_with_no_layer": -0.094}, "r2SCAN": {"vacuum_step_hafnia_less_silica_eV": -0.622, "slab_gap_eV": 3.149, "highest_filled_state_shares": {"Si": 0.0, "O": 0.94, "Hf": 0.06, "Sn": 0.0, "Li": 0.0}, "lowest_empty_state_shares": {"Si": 0.0, "O": 0.37, "Hf": 0.63, "Sn": 0.0, "Li": 0.0}, "threshold_shift_V": -1.547, "largest_force_left_eV_per_angstrom": 0.064, "dopants": {"Li": {"effective_coordination_number": 3.43, "oxygen_bond_angstrom": 2.064, "share_of_its_oxygens_on_Si": 0.57, "share_of_its_oxygens_on_Hf": 0.57}, "Sn": {"effective_coordination_number": 5.31, "oxygen_bond_angstrom": 2.042, "share_of_its_oxygens_on_Si": 0.55, "share_of_its_oxygens_on_Hf": 0.64}}, "Si_O_Si_bridges": 43, "oxygens_on_one_Si": 10, "O_O_bonds": 0}, "structure_from_the_learned_potentials": {"cell_angstrom": [10.5, 10.5, 28.0], "elements": "Si Si O O Si O Si O Si Si O O O O O O Si O O Si O O Si O O O O O Si O O O O Si O O Si Si O O Si O Si Si O O Si Si O O O O O O Si O O O O O O O Si O O Si O Si Si O O Si O O O O O O Hf O Hf O O O Hf O O O O O O O Hf O O Hf O O O Hf O Hf Hf Hf Hf O Hf O Hf Hf O Hf O O O O O Hf O O Hf Hf O O Hf Hf O O O O O O O O O Hf Hf O O O Hf O Hf Hf O Sn Li O Sn O O O Li", "tags": "010100001110000111011110010011111110011000011100010101100011100111101110222111122111211111221222111121221221211221212112212121111211122211211112111111111", "positions_angstrom": [[4.026, 0.804, 6.271], [7.173, 3.096, 15.139], [7.85, 9.579, 5.425], [7.926, 6.318, 9.962], [6.425, 9.243, 6.182], [7.815, 1.216, 8.638], [9.622, 6.257, 6.1], [5.628, 2.714, 8.918], [4.744, 8.131, 10.93], [2.597, 2.708, 10.796], [0.823, 3.87, 14.438], [0.784, 2.546, 5.58], [5.471, 4.987, 5.631], [0.204, 5.222, 5.399], [9.85, 6.064, 7.718], [5.617, 7.716, 9.622], [7.155, 2.457, 9.409], [1.726, 9.887, 9.581], [6.724, 6.075, 7.692], [6.464, 6.394, 9.242], [10.201, 4.681, 9.887], [3.476, 3.962, 10.262], [8.617, 4.861, 10.18], [9.876, 7.841, 5.753], [8.093, 5.905, 5.59], [4.436, 9.721, 10.961], [2.8, 4.302, 5.519], [1.184, 4.244, 7.592], [6.862, 7.981, 13.26], [7.267, 2.312, 11.008], [1.56, 6.218, 9.389], [2.114, 1.951, 9.442], [2.734, 8.891, 15.24], [4.691, 4.03, 9.212], [5.63, 5.161, 9.892], [3.598, 0.368, 7.804], [8.024, 10.09, 8.548], [1.833, 6.786, 10.886], [10.026, 8.038, 15.664], [4.524, 2.376, 6.115], [1.084, 0.961, 5.883], [5.212, 10.276, 5.798], [9.383, 9.387, 5.994], [8.584, 9.786, 11.59], [8.623, 4.575, 11.768], [3.722, 1.764, 11.494], [1.238, 4.073, 5.98], [2.177, 0.593, 8.593], [4.113, 4.438, 7.772], [4.425, 0.249, 13.441], [6.049, 7.687, 5.784], [3.379, 7.242, 10.986], [2.629, 0.649, 5.402], [8.015, 9.568, 10.076], [7.92, 2.049, 12.466], [6.734, 9.429, 7.784], [9.28, 9.691, 7.6], [1.032, 0.646, 7.471], [7.975, 3.819, 9.118], [9.487, 2.394, 12.895], [0.899, 8.08, 11.22], [10.432, 10.447, 5.301], [4.257, 4.004, 6.214], [8.762, 3.468, 15.234], [6.936, 2.861, 13.492], [1.09, 9.684, 11.068], [10.11, 10.268, 11.316], [0.467, 5.274, 8.612], [3.706, 0.244, 12.026], [8.225, 8.445, 12.436], [2.152, 10.304, 12.097], [6.55, 6.152, 6.097], [5.56, 9.542, 21.887], [8.025, 8.123, 20.544], [3.01, 9.666, 22.0], [7.884, 0.428, 12.512], [7.738, 7.481, 16.421], [0.221, 0.949, 19.899], [0.619, 7.284, 13.948], [0.033, 9.693, 22.043], [9.861, 1.119, 21.69], [9.694, 5.875, 13.866], [0.218, 7.844, 19.878], [6.623, 4.55, 15.586], [9.628, 4.456, 21.557], [5.6, 7.774, 12.249], [9.851, 5.67, 16.809], [7.734, 6.63, 18.662], [4.604, 6.241, 17.588], [0.397, 4.56, 20.001], [3.121, 6.323, 21.928], [8.049, 4.271, 20.373], [10.381, 2.1, 14.837], [0.625, 2.782, 21.836], [8.494, 6.149, 22.018], [6.781, 9.727, 20.317], [6.704, 1.77, 15.881], [1.678, 1.13, 15.064], [5.34, 4.843, 19.833], [0.906, 9.683, 15.797], [5.589, 1.067, 20.081], [2.911, 7.316, 16.717], [4.264, 8.005, 21.438], [1.954, 2.778, 20.311], [6.157, 7.67, 17.785], [2.777, 8.032, 20.024], [1.666, 9.729, 20.394], [6.476, 9.73, 18.234], [4.316, 0.819, 21.691], [9.821, 0.98, 17.89], [2.07, 5.757, 17.948], [9.686, 7.798, 21.595], [0.434, 6.208, 21.899], [0.275, 2.722, 16.772], [2.855, 4.57, 20.083], [8.023, 1.676, 18.303], [5.842, 1.509, 22.699], [3.884, 4.44, 18.188], [1.284, 8.245, 17.393], [8.712, 2.728, 22.399], [6.99, 6.097, 20.5], [1.108, 4.599, 16.441], [8.1, 0.639, 20.969], [2.244, 2.911, 18.38], [4.384, 4.706, 21.592], [8.272, 5.752, 15.412], [9.643, 0.464, 15.825], [4.37, 0.595, 16.516], [3.015, 3.815, 16.259], [3.541, 2.783, 21.761], [9.362, 9.542, 18.01], [5.519, 7.934, 19.772], [1.849, 6.334, 15.293], [5.613, 6.535, 21.874], [2.794, 0.914, 20.169], [1.748, 6.233, 20.33], [6.132, 1.274, 17.746], [1.415, 0.369, 17.531], [6.073, 4.062, 22.378], [4.863, 2.752, 17.959], [2.707, 1.784, 16.746], [6.49, 9.087, 14.397], [9.631, 7.602, 17.682], [6.902, 2.576, 21.459], [4.785, 8.31, 16.441], [0.033, 4.314, 12.613], [6.945, 4.928, 12.764], [7.147, 6.513, 13.84], [4.626, 9.722, 15.07], [0.509, 9.19, 13.806], [1.321, 5.928, 12.206], [1.365, 3.138, 11.696], [8.295, 9.241, 15.467]]}, "structure_after_r2SCAN": {"cell_angstrom": [10.5, 10.5, 28.0], "elements": "Si Si O O Si O Si O Si Si O O O O O O Si O O Si O O Si O O O O O Si O O O O Si O O Si Si O O Si O Si Si O O Si Si O O O O O O Si O O O O O O O Si O O Si O Si Si O O Si O O O O O O Hf O Hf O O O Hf O O O O O O O Hf O O Hf O O O Hf O Hf Hf Hf Hf O Hf O Hf Hf O Hf O O O O O Hf O O Hf Hf O O Hf Hf O O O O O O O O O Hf Hf O O O Hf O Hf Hf O Sn Li O Sn O O O Li", "tags": "010100001110000111011110010011111110011000011100010101100011100111101110222111122111211111221222111121221221211221212112212121111211122211211112111111111", "positions_angstrom": [[4.026, 0.804, 6.271], [7.301, 2.721, 15.181], [7.85, 9.579, 5.425], [7.962, 6.228, 10.004], [6.425, 9.243, 6.182], [7.815, 1.216, 8.638], [9.622, 6.257, 6.1], [5.628, 2.714, 8.918], [4.811, 7.964, 10.994], [2.701, 2.574, 10.832], [0.941, 3.441, 14.412], [0.784, 2.546, 5.58], [5.471, 4.987, 5.631], [0.204, 5.222, 5.399], [9.85, 6.064, 7.718], [5.696, 7.666, 9.666], [7.136, 2.418, 9.442], [1.73, 9.893, 9.574], [6.724, 6.075, 7.692], [6.516, 6.339, 9.26], [10.228, 4.658, 9.888], [3.562, 3.861, 10.352], [8.655, 4.777, 10.231], [9.876, 7.841, 5.753], [8.093, 5.905, 5.59], [4.485, 9.544, 11.043], [2.8, 4.302, 5.519], [1.184, 4.244, 7.592], [6.996, 7.66, 13.236], [7.244, 2.18, 11.033], [1.66, 6.104, 9.344], [2.21, 1.95, 9.422], [2.89, 8.338, 15.193], [4.69, 4.014, 9.217], [5.64, 5.132, 9.887], [3.598, 0.368, 7.804], [8.024, 10.09, 8.548], [1.908, 6.638, 10.858], [10.291, 7.577, 15.678], [4.524, 2.376, 6.115], [1.084, 0.961, 5.883], [5.212, 10.276, 5.798], [9.383, 9.387, 5.994], [8.612, 9.58, 11.564], [8.683, 4.379, 11.789], [3.768, 1.578, 11.557], [1.238, 4.073, 5.98], [2.177, 0.593, 8.593], [4.113, 4.438, 7.772], [4.42, -0.07, 13.533], [6.049, 7.687, 5.784], [3.457, 7.066, 11.02], [2.629, 0.649, 5.402], [8.053, 9.494, 10.04], [7.95, 1.816, 12.446], [6.734, 9.429, 7.784], [9.28, 9.691, 7.6], [1.032, 0.646, 7.471], [7.988, 3.758, 9.17], [9.535, 2.119, 12.834], [0.973, 7.934, 11.037], [10.432, 10.447, 5.301], [4.257, 4.004, 6.214], [8.901, 3.04, 15.232], [7.005, 2.592, 13.529], [1.128, 9.533, 11.046], [10.142, 10.064, 11.371], [0.467, 5.274, 8.612], [3.731, 0.05, 12.1], [8.274, 8.198, 12.343], [2.168, 10.142, 12.102], [6.55, 6.152, 6.097], [5.799, 8.873, 21.819], [8.265, 7.454, 20.476], [3.25, 8.997, 21.932], [7.874, 0.201, 12.48], [7.982, 7.059, 16.399], [0.462, 0.322, 19.832], [0.887, 6.833, 14.004], [0.272, 9.025, 21.975], [10.101, 0.45, 21.622], [9.871, 5.5, 13.876], [0.428, 7.175, 19.798], [6.784, 4.189, 15.643], [9.868, 3.788, 21.489], [5.658, 7.523, 12.303], [10.057, 5.206, 16.759], [7.885, 5.985, 18.565], [4.768, 5.693, 17.587], [0.634, 3.879, 19.94], [3.361, 5.654, 21.86], [8.289, 3.602, 20.305], [10.502, 1.666, 14.791], [0.864, 2.113, 21.769], [8.734, 5.48, 21.95], [7.021, 9.058, 20.249], [6.861, 1.367, 15.885], [1.81, 0.684, 14.986], [5.575, 4.202, 19.771], [1.085, 9.232, 15.756], [5.829, 0.398, 20.013], [3.111, 6.796, 16.74], [4.504, 7.336, 21.37], [2.194, 2.109, 20.243], [6.35, 7.08, 17.723], [3.017, 7.364, 19.956], [1.906, 9.06, 20.326], [6.699, 9.121, 18.172], [4.556, 0.15, 21.623], [10.025, 0.483, 17.855], [2.257, 5.199, 17.962], [9.926, 7.129, 21.527], [0.674, 5.54, 21.831], [0.415, 2.236, 16.725], [3.094, 3.902, 20.015], [8.212, 1.112, 18.285], [6.082, 0.84, 22.631], [4.1, 3.854, 18.136], [1.52, 7.77, 17.429], [8.952, 2.06, 22.331], [7.23, 5.428, 20.432], [1.284, 4.096, 16.422], [8.34, -0.03, 20.901], [2.472, 2.298, 18.309], [4.624, 4.037, 21.524], [8.444, 5.356, 15.397], [9.806, -0.008, 15.775], [4.565, 0.033, 16.494], [3.199, 3.287, 16.217], [3.78, 2.114, 21.693], [9.598, 9.038, 17.966], [5.737, 7.318, 19.708], [2.081, 5.803, 15.331], [5.852, 5.866, 21.806], [3.034, 0.246, 20.101], [1.987, 5.564, 20.262], [6.334, 0.689, 17.724], [1.613, -0.113, 17.427], [6.312, 3.393, 22.311], [5.092, 2.177, 17.948], [2.92, 1.262, 16.638], [6.664, 8.752, 14.403], [9.89, 7.099, 17.689], [7.141, 1.907, 21.391], [4.98, 7.731, 16.34], [0.082, 4.017, 12.629], [6.954, 4.59, 12.814], [7.314, 6.192, 13.809], [4.768, 9.207, 15.019], [0.726, 8.705, 13.752], [1.389, 5.737, 12.149], [1.422, 2.937, 11.692], [8.484, 8.842, 15.57]]}, "run_times": ["melt and quench of 2 cells with the learned potential PET-MAD, 64 runs (153 atoms): 2,410 to 6,810 s each on 4 vCPUs (AMD EPYC, Intel Xeon).", "r²SCAN relaxation, 128 runs (153 atoms): 100 to 807 s each on 16 vCPUs (AMD EPYC, Intel Xeon).", "HSE06 single point, 4 runs (153 atoms): 536 to 932 s each on 16 vCPUs (AMD EPYC, Intel Xeon)."]}